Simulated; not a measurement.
{"formula": "Sr4Hf1.857Ti1.143O10", "space_group": "I4/mmm", "property": "random alloy", "of": {"alloy": "Sr4(Hf1-xTix)3O10", "x": 0.381}, "method": {"name": "r²SCAN on a special quasirandom cell of 119 atoms, at 0 K and without the entropy of mixing; the gap is HSE06's without spin–orbit coupling, self-consistent on one k-point, plus what a dense mesh adds in the end members, and with degenerate band edges averaged", "program": "The DFT code, and icet 4.0 for the arrangement", "known_error": "In our tests on 35 oxides of early transition metals to which it gave over 4 eV, HSE06's gap was always wider than the measured one, mostly an edge of absorption, by 1.0 eV on average; in 15 alloys, mostly of tetrahedral semiconductors, its bowing was 0.2 eV off on average."}, "notes": ["The gap with spin–orbit coupling is HSE06's, less the 0.02 eV that the coupling takes from the end members' gaps in r²SCAN, in proportion.", "In our tests two codes' mixing energies differed by up to 1.3 meV per atom, which here would be 0.03 eV in the interaction parameter.", "The distances are means over each shared site's 6 nearest atoms.", "Ti is spread evenly over 2 kinds of site, though real atoms may prefer one.", "The formation energy is relative to fcc Sr (ferromagnetic in r²SCAN, unlike the real metal; the moments lower that metal by about 8 meV per Sr atom), hcp Hf, ω-Ti (lower in r²SCAN than its usual form) and O₂ molecules.", "Coordinates of k are in the reciprocal axes of the conventional cell."], "values": {"band_gap_eV": 4.24, "band_gap_with_spin_orbit_eV": 4.22, "gap_type": "indirect", "valence_top_at": "zone-boundary point k = (0.5, 0.5, 0)", "conduction_bottom_at": "Γ", "least_direct_gap_eV": 4.5, "bowing_at_this_x_eV": 1.35, "end_members_gaps_in_this_structure_eV": {"Sr4Hf3O10": 5.29, "Sr4Ti3O10": 3.36}, "mixing_energy_meV_per_atom": 0.8, "interaction_parameter_eV_per_shared_site": 0.02, "formation_energy_eV_per_atom": -3.492, "density_g_per_cm3": 6.39, "volume_Å3_per_atom": 13.71, "volume_above_vegards_law_percent": -0.3, "mean_nearest_neighbour_distances_Å": {"Hf–O": 2.07, "Ti–O": 1.98}}, "structure": {"cell": {"a": 4.037, "c": 28.611}, "sites": [["Sr", "4e", 0, 0, 0.2962], ["Sr", "4e", 0, 0, 0.4311], [{"Hf": 0.619, "Ti": 0.381}, "2a", 0, 0, 0], [{"Hf": 0.619, "Ti": 0.381}, "4e", 0, 0, 0.1411], ["O", "4c", 0, 0.5, 0], ["O", "4e", 0, 0, 0.0697], ["O", "4e", 0, 0, 0.2111], ["O", "8g", 0, 0.5, 0.1401]], "relaxed_in": "r²SCAN", "starting_structure": "one between the relaxed Sr4Hf3O10 and Sr4Ti3O10, both begun in the structure of Sr4Hf3O10, which is a calculated one from the Materials Cloud three-dimensional crystals database, as copied in the data set Massive Atomic Diversity"}, "ground_state": {"method": "r²SCAN", "program": "dft", "energy_above_hull_meV_per_atom": 26}, "notes_on_the_results": {"notes": ["By a learned potential, Sr4Hf3O10 would distort in this structure and gain 16 meV per atom. Its energy and volume leave that out, while the alloy's cell was free to distort, so the mixing energy may be too low, and the departure from Vegard's law may be the distortion's.", "Among measured and predicted phases the hull is of SrHfO3 (Pnma), Sr2TiO4 (I4/mmm) and Sr3Ti2O7 (I4/mmm), and lies 25 meV per atom below the end members in this structure, from which the mixing energy is taken.", "The structure is the supercell's average, in Sr4Hf3O10's symmetry, and the atoms lie up to 0.50 Å from its sites. A learned potential took the relaxation's first steps, and DFT finished it."]}, "run_times": {"this_property": ["r²SCAN single point, 3 runs (17 atoms): from 6 s (25 k-points) to 12 s (49 k-points, spin-polarised) on 4 vCPUs (AMD EPYC), summing to 29 s.", "r²SCAN relaxation (17 atoms, 49 k-points, 4 steps): 10 s on 4 vCPUs (AMD EPYC).", "r²SCAN single point with band energies, 2 runs (17 atoms, 49 k-points): 7 s (bands at 7 k-points) and 12 s (bands at 34 k-points) on 4 vCPUs (AMD EPYC).", "r²SCAN+SOC single point with band energies (17 atoms, 25 k-points, bands at 9 k-points): 7 s on 16 vCPUs (AMD EPYC).", "The learned potential PET-MAD, first guess at the structure, which DFT may not use (17 atoms): 13 s on 4 vCPUs (Intel Xeon).", "r²SCAN single point, 4 runs (17 atoms): from 12 s to 16 s (both of those: 56 k-points) on 4 vCPUs (AMD EPYC), summing to 56 s.", "r²SCAN relaxation (17 atoms, 49 k-points, 4 steps): 10 s on 4 vCPUs (Intel Xeon).", "r²SCAN relaxation (119 atoms, 2×2×2 k-mesh, 7 steps): 2.7 min on 16 vCPUs (AMD EPYC).", "r²SCAN single point with band energies, 4 runs (17 atoms): from 6 s (7 k-points, bands at 2 k-points) to 16 s (49 k-points, bands at 44 k-points) on 4 vCPUs (AMD EPYC), summing to 38 s.", "r²SCAN single point with band energies (119 atoms, 1 k-point, bands at 3 k-points): 19 s on 16 vCPUs (AMD EPYC).", "The learned potential PET-MAD, relaxations of the shaken end members, with the choice of their supercell (119 atoms): 99 s on 4 vCPUs (Intel Xeon).", "HSE06 single point with band energies, 4 runs (17 atoms, bands at 2 k-points): from 12 s (49 k-points) to 24 s (7 k-points) on 16 vCPUs (AMD EPYC), summing to 74 s.", "icet and the learned potential PET-MAD, search for a special quasirandom structure, and its relaxation to start DFT from (119 atoms): 82 s on 4 vCPUs (Intel Xeon).", "r²SCAN+SOC single point with band energies, 2 runs (17 atoms, 7 k-points, bands at 2 k-points): 13 to 21 s each on 4 vCPUs (AMD EPYC).", "HSE06 single point with unfolded bands (119 atoms, 1 k-point, bands at 2 k-points): 37 min on 16 vCPUs (AMD EPYC).", "Together these used 11 vCPU-hours.", "Of these, the runs added for a random alloy's supercell (methods run: r²SCAN, a learned potential, HSE06, r²SCAN+SOC) used 11 vCPU-hours.", "A calculation may also rest on runs that weren't added for it.", "Its runs, timed or not, include those on its pure end members."]}}